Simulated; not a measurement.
{"formula": "Ag2Zn3F8", "space_group": "C2/m", "property": "phonon spectrum", "method": {"name": "harmonic phonons by finite displacements in r²SCAN", "program": "The DFT code for the forces and phonopy 4.13 for the interpolation, with our own scripts for the force constants and sums", "known_error": "In our tests of r²SCAN on insulators without moments, the highest optical frequency at Γ, without any longitudinal shift, was typically 1.3% from the measured one (91 crystals) and the entropy at 298 K 1.2% (62), with nine in ten within about 6 and 4%, but one soft polar mode was 30% too low."}, "notes": ["The force constants are from frozen waves at 6 distinct wavevectors, on a superlattice that is at least 10 Å across.", "The LO–TO splitting is from Born charges and ε∞ found by perturbation theory with r²SCAN.", "The optical frequencies at Γ are without the shift of the longitudinal modes.", "The sums over the modes are given whether or not the crystal survives to each temperature, and leave out anharmonicity and thermal expansion.", "An instability between the calculated wavevectors could be missed, as could a weak one to a uniform strain.", "The Debye temperature is that of a Debye spectrum with the same mean frequency, and can lie far from the usual one, which rests on the sound waves.", "The dispersion's lines are in the reciprocal axes of the conventional cell, and run from Γ up to the wave that doubles the primitive cell. A point with * is interpolated, which is least sure for the lowest branches, and can make a real mode imaginary. At ζ = 0 the longitudinal modes have their shift for that direction.", "Wavevectors q are in the reciprocal axes of the conventional cell.", "The remaining notes are on the crystal's structure and ground state.", "r²SCAN puts Cu's and Ag's filled d levels too high, so such a compound's gap is typically 1 to 2 eV too narrow, and can close."], "structure": {"cell": {"a": 10.942, "b": 6.244, "c": 5.277, "beta": 92.03}, "sites": [["Ag", "4i", 0.2786, 0, 0.9839], ["Zn", "2a", 0, 0, 0], ["Zn", "4h", 0, 0.2585, 0.5], ["F", "4i", 0.0974, 0, 0.6749], ["F", "4i", 0.3969, 0, 0.3633], ["F", "8j", 0.0988, 0.223, 0.1886]], "relaxed_in": "r²SCAN", "starting_structure": "a calculated one from the Alexandria database"}, "values": {"has_imaginary_modes": false, "highest_frequency_cm-1": 456, "optical_frequencies_at_gamma_cm-1": [45, 62, 66, 69, 82, 87, 98, 118, 123, 135, 148, 160, 162, 183, 191, 201, 210, 219, 220, 220, 233, 249, 272, 294, 301, 318, 322, 346, 362, 367, 370, 372, 405, 411, 427, 442], "highest_longitudinal_frequency_at_gamma_cm-1": 455, "frequencies_at_zone_boundary_cm-1": {"q = (1, 0, 0)": [20, 20, 46, 71, 71, 73, 75, 76, 90, 109, 113, 116, 139, 146, 154, 165, 177, 189, 203, 216, 225, 231, 232, 241, 248, 273, 303, 303, 310, 321, 350, 370, 371, 373, 385, 408, 429, 444, 454], "q = (1/2, 1/2, 1/2)": [21, 41, 48, 49, 59, 70, 75, 99, 100, 106, 110, 114, 157, 161, 166, 167, 182, 192, 200, 207, 209, 210, 218, 257, 268, 282, 310, 313, 319, 330, 339, 354, 365, 392, 393, 402, 427, 435, 435], "q = (1/2, 1/2, 0)": [29, 37, 42, 50, 61, 71, 77, 82, 104, 112, 121, 136, 142, 142, 148, 169, 184, 195, 200, 204, 221, 222, 231, 243, 251, 282, 304, 305, 332, 332, 344, 366, 367, 389, 398, 407, 418, 431, 434], "q = (1, 0, 1/2)": [29, 45, 45, 51, 66, 68, 69, 76, 91, 95, 103, 121, 146, 150, 153, 175, 177, 190, 191, 193, 211, 228, 231, 251, 268, 312, 317, 318, 319, 343, 344, 349, 368, 375, 379, 407, 409, 433, 452], "q = (0, 0, 1/2)": [40, 44, 44, 64, 70, 71, 73, 75, 88, 95, 102, 116, 151, 156, 158, 162, 172, 190, 191, 197, 223, 226, 230, 247, 267, 272, 295, 317, 324, 334, 337, 341, 375, 381, 403, 408, 427, 437, 453]}, "dispersion_cm-1": {"(ζ, 0, 0)": {"ζ = 0": [0, 0, 0, 45, 62, 66, 71, 82, 87, 110, 118, 135, 135, 148, 160, 162, 183, 191, 201, 210, 219, 220, 226, 233, 254, 272, 294, 301, 322, 323, 362, 367, 370, 372, 392, 405, 427, 442, 455], "ζ = 1/2*": [14, 15, 48, 54, 64, 65, 72, 82, 83, 109, 117, 127, 138, 147, 156, 164, 181, 190, 202, 213, 223, 225, 228, 236, 251, 273, 298, 302, 317, 322, 355, 369, 370, 373, 389, 407, 428, 443, 454], "ζ = 1": [20, 20, 46, 71, 71, 73, 75, 76, 90, 109, 113, 116, 139, 146, 154, 165, 177, 189, 203, 216, 225, 231, 232, 241, 248, 273, 303, 303, 310, 321, 350, 370, 371, 373, 385, 408, 429, 444, 454]}, "(0, ζ, 0)": {"ζ = 0": [0, 0, 0, 45, 62, 69, 69, 82, 87, 97, 118, 123, 135, 152, 162, 169, 183, 191, 201, 210, 220, 220, 233, 238, 249, 272, 294, 318, 322, 345, 346, 362, 370, 372, 405, 411, 427, 428, 442], "ζ = 1/2*": [26, 36, 43, 52, 62, 70, 78, 80, 104, 115, 120, 137, 139, 145, 147, 172, 183, 196, 200, 204, 223, 226, 229, 245, 245, 285, 301, 307, 323, 337, 346, 366, 367, 387, 401, 404, 418, 432, 435], "ζ = 1": [20, 20, 46, 71, 71, 73, 75, 76, 90, 109, 113, 116, 139, 146, 154, 165, 177, 189, 203, 216, 225, 231, 232, 241, 248, 273, 303, 303, 310, 321, 350, 370, 371, 373, 385, 408, 429, 444, 454]}, "(0, 0, ζ)": {"ζ = 0": [0, 0, 0, 45, 62, 66, 77, 82, 87, 98, 118, 123, 135, 148, 160, 162, 184, 201, 201, 210, 219, 220, 228, 233, 260, 272, 294, 301, 322, 343, 358, 362, 367, 372, 405, 409, 427, 442, 447], "ζ = 1/4*": [19, 27, 52, 53, 67, 67, 72, 87, 88, 101, 105, 117, 127, 149, 158, 170, 179, 192, 199, 210, 223, 223, 231, 244, 253, 269, 296, 306, 325, 336, 351, 352, 371, 377, 406, 407, 428, 438, 451], "ζ = 1/2": [40, 44, 44, 64, 70, 71, 73, 75, 88, 95, 102, 116, 151, 156, 158, 162, 172, 190, 191, 197, 223, 226, 230, 247, 267, 272, 295, 317, 324, 334, 337, 341, 375, 381, 403, 408, 427, 437, 453]}}, "density_of_states": {"bin_width_cm-1": 25, "percent_of_modes": [1, 6, 9, 8, 7, 5, 6, 7, 8, 5, 3, 4, 6, 6, 5, 4, 5, 5, 1]}, "mean_frequency_cm-1": 220, "mean_frequency_by_element_cm-1": {"Ag": 78, "Zn": 185, "F": 268}, "debye_temperature_of_the_mean_frequency_K": 421, "widest_gap_cm-1": 0, "zero_point_energy_meV_per_atom": 40.8, "vibrational_free_energy_meV_per_atom": {"50 K": 40, "100 K": 36, "200 K": 19, "298 K": -8, "600 K": -132, "1000 K": -355}, "vibrational_entropy_J_per_K_mol_atoms": {"50 K": 4.3, "100 K": 10.8, "200 K": 22.2, "298 K": 30.6, "600 K": 47.0, "1000 K": 59.5}, "isochoric_heat_capacity_J_per_K_mol_atoms": {"50 K": 6.4, "100 K": 12.8, "200 K": 19.7, "298 K": 22.2, "600 K": 24.2, "1000 K": 24.7}, "isochoric_specific_heat_at_298_K_J_per_g_K": 0.512, "mean_on_site_force_constant_N_per_m": {"Ag": 54, "Zn": 179, "F": 95}, "rms_displacement_along_one_axis_at_298_K_Å": {"Ag": 0.162, "Zn": 0.136, "F": 0.156}, "rms_displacement_along_one_axis_at_0_K_Å": {"Ag": 0.051, "Zn": 0.048, "F": 0.069}, "rms_displacement_by_axis_at_298_K_Å": {"Ag": {"a": 0.139, "b": 0.17, "c": 0.173}, "Zn": {"a": 0.162, "b": 0.121, "c": 0.12}, "F": {"a": 0.172, "b": 0.145, "c": 0.15}}}, "ground_state": {"method": "r²SCAN", "program": "dft", "energy_above_hull_meV_per_atom": 57, "magnetic_order": "none"}, "notes_on_the_results": {"notes": ["The zone's boundary is listed only where a wave doubles the cell. The softest mode there has 47% of its kinetic energy on Zn, 32% on F and 21% on Ag, and moves the atoms mostly along b.", "The spectrum has no gap wider than 6 cm⁻¹."]}, "run_times": {"this_property": ["r²SCAN single point (13 atoms, 192 k-points): 20 s on 4 vCPUs (AMD EPYC).", "r²SCAN single point, 105 runs: from 11 s (13 atoms, 192 k-points) to 30 s (26 atoms, 96 k-points) on 16 vCPUs (AMD EPYC), summing to 37 min.", "r²SCAN DFPT permittivity and Born charges with their ground state (13 atoms, 90 k-points, further k-points of its own for the field's response): 21 s on 16 vCPUs (AMD EPYC).", "phonopy, phonon spectrum and thermal properties from given force constants (13 atoms): 10 s on 4 vCPUs (AMD EPYC).", "phonopy, phonon density of states from given force constants (13 atoms): 6 s on 4 vCPUs (AMD EPYC).", "phonopy, phonon dispersion from given force constants (13 atoms): 5 s on 4 vCPUs (AMD EPYC).", "Together these used 9.9 vCPU-hours."]}}